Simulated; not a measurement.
{"formula": "Pd2Pt4Sn", "space_group": "P1", "property": "orbital make-up of the electronic states", "method": {"name": "r²SCAN, with Löwdin's projections of the states", "program": "our DFT code", "known_error": "In our tests on 61 crystals, our DFT code and VASP agreed within 0.05 eV on a centre and 1 point on a share nine times in ten, but another choice of orbitals often changes a share by 10 to 60% of itself, and typically moves a centre by 0.1 eV, or by 0.3 for an early metal's d and 0.7 for a metal's p."}, "notes": ["Our DFT code projects the states on free atoms' orbitals, made orthogonal by Löwdin's method, and our own script averages over energy, so counts and shares are approximate.", "A shell's centre is the mean energy of the middle 80% of its filled states, over all its element's atoms, and its marks are the means around their 10% and 90% points. Its count includes its share of the bonds, so a formally empty shell has one too.", "Energies are from the Fermi level, and states are counted down to −12 eV, or −17 for Sn 5s and Sn 5p. A shell may have gaps between its marks, so its centre is a mean and needn't be a level. Weight in a distant band can pull a mark far out, and the centre too.", "Densities of states are of both spins, and are converged to about 5%, except beside narrow peaks and in dips. Those at the Fermi level are averaged over about 0.1 eV, so beside a steep edge they take in its tail.", "The rest of the states lies in shells that aren't named, such as most elements' outer s, or in no orbital, as between the atoms. Most metals' empty p shells aren't projected on, so their neighbours' counts and shares take in part of that weight.", "These states are calculated without spin–orbit coupling, which would split Pt 5d and Sn 5p."], "structure": {"cell": {"a": 5.488, "b": 6.663, "c": 7.316, "alpha": 63.34, "beta": 69.04, "gamma": 73.87}, "sites": [["Pd", "1a", 0, 0, 0], ["Pd", "1a", 0.0873, 0.377, 0.0377], ["Pd", "1a", 0.3743, 0.5239, 0.6092], ["Pd", "1a", 0.8576, 0.4266, 0.7198], ["Pt", "1a", 0.147, 0.5689, 0.2923], ["Pt", "1a", 0.2903, 0.1403, 0.5745], ["Pt", "1a", 0.5149, 0.093, 0.8926], ["Pt", "1a", 0.5751, 0.2864, 0.1444], ["Pt", "1a", 0.6667, 0.6573, 0.1856], ["Pt", "1a", 0.7228, 0.8551, 0.4307], ["Pt", "1a", 0.8037, 0.2372, 0.4653], ["Pt", "1a", 0.9415, 0.8115, 0.7482], ["Sn", "1a", 0.2373, 0.9514, 0.3169], ["Sn", "1a", 0.4271, 0.709, 0.863]], "relaxed_in": "r²SCAN", "starting_structure": "a calculated one from the Alexandria database"}, "values": {"filled_shells": {"Pd 4d": {"electrons_per_atom": 9.3, "centre_eV": -2.68, "lower_mark_eV": -5.0, "upper_mark_eV": -0.6}, "Pt 5d": {"electrons_per_atom": 9.0, "centre_eV": -3.09, "lower_mark_eV": -5.5, "upper_mark_eV": -0.6}, "Sn 5s": {"electrons_per_atom": 1.3, "centre_eV": -8.63, "lower_mark_eV": -10.3, "upper_mark_eV": -2.6}, "Sn 5p": {"electrons_per_atom": 2.5, "centre_eV": -4.83, "lower_mark_eV": -7.1, "upper_mark_eV": -1.6}}, "states_at_the_fermi_level_per_eV_per_atom": 0.95, "mean_states_per_eV_per_atom_in_ranges_from_the_fermi_level": {"−1.5 to 0 eV": 1.34, "−0.3 to 0 eV": 1.29, "0 to 0.3 eV": 0.57, "0 to 1.5 eV": 0.42}, "shares_at_the_fermi_level_percent": {"Pt 5d": 65, "Pd 4d": 25, "Sn 5p": 3, "Sn 5s": 1, "the rest": 6}, "states_at_the_fermi_level_per_eV_per_atom_of_its_element": {"Pd 4d": 0.83, "Pt 5d": 1.09, "Sn 5s": 0.083, "Sn 5p": 0.17}}, "ground_state": {"method": "r²SCAN", "program": "our DFT code", "energy_above_hull_meV_per_atom": 62, "magnetic_order": "none"}, "notes_on_the_results": {"notes": ["Within 1.5 eV of the Fermi level the density of states, per eV and atom and averaged over about 0.1 eV, is highest (1.59) at −0.70 eV. Within 1.5 eV of the Fermi level it is lowest (0.33) at the upper end of that range."]}, "run_times": {"this_property": ["Our DFT code, r²SCAN single point with density of states (14 atoms, 252 k-points, 1,573-point k-mesh for the density of states): 5.2 min on 16 vCPUs (Intel Xeon)."]}}